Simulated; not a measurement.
{"formula": "Ga2SbTe4Cl7", "space_group": "P2_1/c", "property": "relaxed structure and formation energy", "method": {"name": "r²SCAN+rVV10", "program": "dft", "known_error": "On crystals of molecules or chains in our tests, it missed measured formation enthalpies by 0.07 eV per atom and volumes by 3% on average. Its competing phases and elements may have used any of our builds. Put on one zero, their energies agreed within 0.13 meV per atom in nine of ten, but about one magnetic run in fifty ended in another state."}, "notes": ["The values with spin–orbit coupling rest on a further run, with no atom moved. All the others leave it out.", "The hull is built from a list of measured and predicted phases of these elements, in the same method. Most of those were relaxed by a learned potential and then loosely by DFT, which in a few left the potential's cell as it was.", "A label such as Ga1 counts that element's sites, in the structure's order.", "Our list of phases has no other structure of this formula, so none was compared.", "The gap of a halide in r²SCAN+rVV10 is typically 25 to 35% too narrow, by our tests.", "With spin–orbit coupling a gap in r²SCAN+rVV10 is usually too narrow, so it needn't be nearer the real one than the gap without."], "caution": "Some of these results are doubtful; see the notes after them.", "values": {"formation_energy_eV_per_atom": -0.914, "energy_above_hull_meV_per_atom": 0, "cohesive_energy_eV_per_atom": 2.92, "band_gap_eV": 1.48, "gap_is_direct": true, "least_direct_gap_eV": 1.48, "density_g_per_cm3": 3.92, "volume_Å3_per_atom": 30.84, "magnetic_order": "none", "formation_energy_with_spin_orbit_eV_per_atom": -0.914, "band_gap_with_spin_orbit_eV": 1.33, "least_direct_gap_with_spin_orbit_eV": 1.33, "dimensions_of_bonding": 1, "is_polar": false, "nearest_neighbours_Å": {"Ga–Cl": 2.15, "Te–Te": 2.7, "Sb–Te": 2.84}, "neighbours": {"Ga1 and Ga2": "4 Cl at 2.15 to 2.33 Å [GaCl₄ tetrahedron, angles 101 to 117°]", "Sb": "4 Te at 2.84 to 3.14 Å [SbTe₄, all to one side, with angles of 80 to 162°]", "Te1 and Te4": "1 Te at 2.76 Å and 2 Sb at 2.84 to 3.14 Å", "Te2 and Te3": "2 Te at 2.70 to 2.76 Å (93 to 96° apart)", "Cl1, Cl2, Cl3, Cl4, Cl6 and Cl7": "1 Ga at 2.15 to 2.16 Å", "Cl5": "2 Ga at 2.31 and 2.33 Å (112° apart)"}, "shortest_distances_of_other_pairs_Å": {"Ga–Ga": 3.86}, "lowest_mixture_of_other_formulas": [{"formula": "Ga2Te2Cl7", "space_group": "P2_1/c", "share_of_atoms": 0.55, "formation_energy_eV_per_atom": -1.122, "structure_is_from": "the Materials Project"}, {"formula": "GaSb2Te2Cl4", "space_group": "P-1", "share_of_atoms": 0.321, "formation_energy_eV_per_atom": -0.843, "structure_is_from": "the Materials Project"}, {"formula": "Te", "share_of_atoms": 0.107}, {"formula": "GaTeCl", "space_group": "Pnnm", "share_of_atoms": 0.021, "formation_energy_eV_per_atom": -0.877, "structure_is_from": "the Materials Project"}], "energy_above_that_mixture_meV_per_atom": -7}, "measured": ["Measured at 123 K: a = 7.148 Å, b = 18.855 Å, c = 14.252 Å and β = 115.77° (Eich et al., Inorganic Chemistry, 2014; COD 4342032). The relaxed volume is 0.2% smaller. In the measured cell, the relaxed fractional coordinates put every atom within 0.11 Å of its measured place.", "Measured: volume 30.89 Å³/atom (123 K, diffraction)."], "structure": {"cell": {"a": 7.184, "b": 18.943, "c": 14.099, "beta": 115.84}, "sites": [["Ga", "4e", 0.0699, 0.221, 0.2631], ["Ga", "4e", 0.2676, 0.6468, 0.9509], ["Sb", "4e", 0.1779, 0.0191, 0.9125], ["Te", "4e", 0.1015, 0.6034, 0.5064], ["Te", "4e", 0.4491, 0.016, 0.2603], ["Te", "4e", 0.4669, 0.6145, 0.6874], ["Te", "4e", 0.492, 0.0818, 0.0961], ["Cl", "4e", 0.0038, 0.083, 0.6313], ["Cl", "4e", 0.0096, 0.1123, 0.2868], ["Cl", "4e", 0.1926, 0.2176, 0.9062], ["Cl", "4e", 0.2351, 0.2365, 0.169], ["Cl", "4e", 0.2608, 0.7378, 0.838], ["Cl", "4e", 0.2953, 0.6998, 0.0915], ["Cl", "4e", 0.4527, 0.0924, 0.527]], "relaxed_in": "r²SCAN+rVV10", "before_relaxation": {"source": "a measured one from the Crystallography Open Database", "space_group": "P2_1/c", "cell": {"a": 7.148, "b": 18.855, "c": 14.252, "beta": 115.77}, "sites": [["Ga", "4e", 0.0705, 0.2198, 0.2658], ["Ga", "4e", 0.2671, 0.6464, 0.9463], ["Sb", "4e", 0.1772, 0.018, 0.9126], ["Te", "4e", 0.0989, 0.6033, 0.5052], ["Te", "4e", 0.4375, 0.0171, 0.2527], ["Te", "4e", 0.4632, 0.6141, 0.6837], ["Te", "4e", 0.4896, 0.0816, 0.0926], ["Cl", "4e", 0.0054, 0.084, 0.6388], ["Cl", "4e", 0.0072, 0.1108, 0.2875], ["Cl", "4e", 0.1888, 0.2173, 0.9059], ["Cl", "4e", 0.2425, 0.233, 0.1757], ["Cl", "4e", 0.2597, 0.7386, 0.8358], ["Cl", "4e", 0.288, 0.6981, 0.0838], ["Cl", "4e", 0.4535, 0.0929, 0.5319]]}}, "notes_on_the_results": {"notes": ["DFT reaches this structure both by itself and after a learned potential has taken the relaxation's first steps. No distortion of lower symmetry was looked for, except any that an order of spins or orbitals brings, so the crystal may be unstable against one.", "Through its 4 Cl, each Ga shares a corner with 1 Ga (Ga–Cl–Ga 112°). Through its 4 Te, Sb shares edges with 2 Sb.", "The strongest bonds, judged by their lengths, form chains and separate Ga₂Cl₇ groups, and the shortest contact between those is Te–Cl at 3.44 Å.", "The formation energy is relative to α-Ga, rhombohedral Sb, trigonal Te and Cl₂ molecules.", "The relaxed crystal is itself among the listed phases, one from the Materials Project, and the Materials Project or the COD lists a sample in its space group.", "No moments survive from a start with parallel spins.", "The band gap is direct, at Γ.", "Its band edges weren't searched for again with spin–orbit coupling, so its gap with that may be too wide."]}, "run_times": {"relaxation_and_ground_state": ["The learned potential PET-MAD, first guess at the structure, which DFT may not use (56 atoms): 15 s on 4 vCPUs (AMD EPYC).", "r²SCAN+rVV10 single point, 3 runs (56 atoms, 6 k-points): from 29 s to 51 s (spin-polarised) on 16 vCPUs (Intel Xeon), summing to 1.9 min.", "r²SCAN+rVV10 relaxation, 3 runs (56 atoms): from 49 s (6 k-points, 8 steps) to 82 s (6 k-points, 11 steps) on 16 vCPUs (Intel Xeon), summing to 3.0 min.", "r²SCAN+rVV10 single point with band energies, 2 runs (56 atoms, 6 k-points): 26 s (bands at 5 k-points) and 42 s (bands at 33 k-points) on 16 vCPUs.", "r²SCAN+rVV10+SOC single point with band energies (56 atoms, 6 k-points, bands at 11 k-points): 86 s on 16 vCPUs (AMD EPYC).", "Together these used 2.0 vCPU-hours."]}}